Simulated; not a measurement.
{"reaction": "[VO₂(H₂O)₄]⁺ + C₂H₂O₄ ⇌ [VO(C₂HO₄)(OH)(H₂O)₂]⁺ + 2 H₂O", "what": "Exchange of hydroxide, oxide or water for C₂H₂O₄, to give V(V) with 1 × oxalate, at a net charge of +1", "ligand": {"name": "oxalate", "as_a_neutral_molecule": "C₂H₂O₄", "SMILES_without_its_movable_protons,_and_with_its_donors_numbered": "[O-:1]C(=[O:2])C([O-:3])=[O:4]"}, "about": "An equilibrium in water at 25 °C and infinite dilution, of the sort that decides what wet etches, cleans and polishes dissolve and keep in solution. A complex here has one central atom, and is given in its lowest form found, with whatever number of bound waters that has. Ions and ligands are crossed to fill series, so many of these species would really precipitate, polymerise or react further, or form too slowly to be seen, and none of that is considered.", "series": ["Exchange of hydroxide, oxide or water for C₂H₂O₄, to give M(V) with 1 × oxalate, at a net charge of +1", "Exchange of hydroxide, oxide or water for L, with a charge of 0, to give V(V) with 1 × L, at a net charge of +1", "Exchange of hydroxide, oxide or water for C₂H₂O₄, to give V(V) with n × oxalate, at a net charge of +1", "Exchange of hydroxide, oxide or water for C₂H₂O₄, to give V(V) with 1 × oxalate, at a net charge of q"], "method": {"solvent": "There are two models of the water, both inside a continuum. The fuller one gives each solute 12 explicit outer waters, beyond any that are bound to its centre. The other has no outer waters. The continuum has no hydrogen bonds, and hydrates small or highly charged ions too weakly, so without outer waters a reaction that neutralises charge is often too favourable by many powers of ten.", "structures": "The learned potential OrbMol-v2, with a cheap continuum and corrections from DFT, searched the number of bound waters, the donors, the protons' places, the shape and the conformation. The lowest forms were then relaxed in B3LYP-D4 by PySCF, in C-PCM water with SMD's radii, with def2-SVP on H to F, def2-TZVP on heavier atoms (less the main groups' f functions), and diffuse functions on N, chalcogens and halogens. They were ranked by their free energy in ωB97M-V, the main method, less 8 kJ/mol for each bound water, which is our estimate of its gain from outer waters. The lowest was given outer waters, as were any close second and any likely form with one or two more bound waters, which may last only among outer ones. The lowest of those was then taken, by that method and the potential's vibrations, or by DFT's own where those were in doubt. It's used in every method. The model with no outer waters uses the form from which that cluster was begun, which needn't be its own lowest. Except under its clusters, a species is described below as it is with no outer waters.", "outer_waters": "The learned potential searched about 250 arrangements of the outer waters on that form, and B3LYP-D4 relaxed the whole of the likeliest cluster in which the solute keeps its protons and ligands. Its vibrations are from one-sided differences of DFT's forces, less the potential's estimate of their anharmonic error. A solute X has the chemical potential of X(H₂O)₁₂, less that of (H₂O)₁₂ at a twelfth of the liquid's concentration. One minimum so stands for the liquid's many arrangements. Bound waters may come off as it relaxes, which leaves more than 12 outer ones, and those further ones are subtracted at water's own chemical potential. The solute's conformation isn't searched again among the waters, so it may keep an inner hydrogen bond that they would really open. A free ligand, or an ion with only water's ligands, usually has the mean of two or three independent searches. Any CCSD(T) value with outer waters is ωB97M-V's, plus what CCSD(T) changes in the reaction without them, in which each proton is for this counted as H₃O⁺ less H₂O. There is none if a species has another form among the waters.", "free_energies": "All methods share the terms for nuclear motion: a rigid rotor with B3LYP-D4's unscaled harmonic vibrations, from differences of its forces, with Grimme's free-rotor entropy for modes under about 100 cm⁻¹. Small imaginary wavenumbers, which waters' nearly free turns often give, count as real. The terms include the spin's multiplicity and the symmetry number, which for a complex and its clusters is that of its donors on the nearest ideal polyhedron, halved if it's chiral and its ligand isn't. A linear complex has the whole molecule's, if that is larger. Other forms, conformers and orbital degeneracy aren't counted. Solutes are at 1 mol/L, and water is the pure liquid.", "stand_ins": "So it searched again, with a closed-shell element standing in for the centre, for the outer waters of [VO₂(H₂O)₄]⁺, and for the outer waters of [VO(C₂HO₄)(OH)(H₂O)₂]⁺. DFT relaxed both results with the real element, and the second was taken if it was clearly lower or a new form.", "energies": "Final energies are single points by PySCF, in the def2-TZVPD basis with density fitting, in SMD's continuum of water at 25 °C, with SMD18's radii for Br and I and at least 2 Å for each metal. Elements past Kr have def2's scalar-relativistic core potentials, and there is no other relativity, no spin–orbit coupling and no counterpoise correction. The second continuum is C-PCM, with 1.2 times the van der Waals radii (1.32 Å for H, and at least 2.4 Å for metals) and no surface tensions. The values in a vacuum are on the same structures. There most ions with two or more negative charges don't bind their last electrons, which only the basis holds in. CCSD(T) is a composite estimate of its basis limit in a vacuum, with ωB97M-V's solvation energy added: Hartree–Fock in quadruple zeta, MP2's correlation extrapolated from triple and quadruple zeta (both by PySCF), and Psi4's DLPNO-CCSD(T) less its local MP2 in triple zeta, with its normal cut-offs, but for a tight one on pairs and looser ones on triples. The bases are jun-cc-pV(n+d)Z for H, B to F and Al to Cl, cc-pwCVnZ for the d block, and aug-cc-pwCVnZ less its highest diffuse shell for the heavier p block, with core potentials from Cu on. The d block's outer cores and the heavier p block's d shells are correlated, and other cores are frozen. On 14 small reactions of ours, the local approximation was 0.014 eV (0.6% of their mean size) from canonical CCSD(T) on average, and at most 0.04 eV (3%), and bound every complex a little too weakly. The local approximation can err more for a metal's oxo ions than for other species. On seven such reactions it was within 0.04 eV of canonical CCSD(T) for four, and off by 1.0, 2.2 and 2.3 powers of ten for the rest, the last being for HMnO₄'s pKa with no outer waters, which it puts at −2.0 against the canonical −4.3 (about 50% off).", "water": "With outer waters, a water molecule's chemical potential is the step from (H₂O)₁₂ to (H₂O)₁₃, by the means of about 16 searches of each. Without them, it's that of one molecule in the continuum, at 55.34 mol/L.", "properties": "Charges, spins and Wiberg's bond orders are of ωB97M-V's orbitals in SMD, in intrinsic atomic orbitals that are built on the free atoms' Hartree–Fock orbitals. The frontier levels are that calculation's too, where the lowest empty one is often a diffuse state, and the dipole is about the centre of mass.", "tests": "Of 464 species that were searched again with twice the starts, 13 came out over 14 kJ/mol lower with outer waters, which is 2.5 powers of ten in a constant, and 13 as much higher. The largest fall was 25 kJ/mol. Of 925 searches of outer waters on ions that had several, 1 ended over 25 kJ/mol above their middle one, or the lower of two. Such a stray is left out, but wouldn't be noticed in a complex with a ligand, which nearly always has only one. In 189 reactions with no outer waters, ωB97M-V/def2-QZVPPD was 2.9 kJ/mol from the main method on average (4.2% of their free energies' mean size). In 189 reactions with no outer waters, ωB97M-V by Psi4 was 0.9 kJ/mol from the main method on average (1.3% of their free energies' mean size).", "runs": "The runs below include those on rival forms, whose warnings needn't apply to the forms that are used."}, "doubts": ["Some of these results are doubtful; see the notes after them."], "results": [{"model": "with 12 outer waters", "equation": "[VO₂(H₂O)₄]⁺ + C₂H₂O₄ ⇌ [VO(C₂HO₄)(OH)(H₂O)₂]⁺ + 2 H₂O", "known_error": "We found too few measured constants of this sort to check it. As a rough guide, this is the check of our binding constants. Against 553 binding constants that were measured, or follow from measured constants, ωB97M-V's values with 12 outer waters were 2.5 powers of ten off on average (50% of their mean size), with a mean error of +1.8.", "scatter": "Independent searches of one solute's outer waters scatter by about 6 kJ/mol, which here is a standard deviation of about 1.3 in the value.", "log₁₀ K of exchange": {"ωB97M-V": -2.0, "PBE0-D3(BJ)": -0.7, "r²SCAN-D4": 0.1}}, {"model": "with no outer waters", "equation": "[VO₂(H₂O)₄]⁺ + C₂H₂O₄ ⇌ [VO(C₂HO₄)(OH)(H₂O)₂]⁺ + 2 H₂O", "known_error": "We found too few measured constants of this sort to check it. As a rough guide, this is the check of our binding constants. Against 553 binding constants that were measured, or follow from measured constants, ωB97M-V's values with no outer waters were 9.3 powers of ten off on average (185% of their mean size), with a mean error of +9.3.", "log₁₀ K of exchange": {"ωB97M-V": -1.4, "PBE0-D3(BJ)": -0.5, "r²SCAN-D4": 0.2, "LC-ωPBE-D3(BJ)": -1.1}, "in_another_continuum": {"ωB97M-V in C-PCM": -2.3}}], "free_energy's_parts_kJ_per_mol": {"ωB97M-V energy in a vacuum": 2.7, "ωB97M-V SMD solvation": 18.7, "B3LYP-D4 nuclear motion, with spin and symmetry": -13.4, "total with no outer waters": 8.0, "ωB97M-V change to the model with outer waters": 3.7, "total with 12 outer waters": 11.7}, "species": [{"species": "[VO₂(H₂O)₄]⁺", "spin": "singlet", "coordination_number": 6, "shape": "distorted octahedral", "opposite_each_other": ["H₂O and H₂O", "H₂O and O", "H₂O and O"], "bonds_to_the_centre": [{"donor": "O", "B3LYP-D4_lengths_Å": [1.603, 1.603], "ωB97M-V_bond_orders": [1.93, 1.93]}, {"donor": "H₂O", "B3LYP-D4_lengths_Å": [2.057, 2.058, 2.253, 2.256], "ωB97M-V_bond_orders": [0.34, 0.34, 0.18, 0.18]}], "ωB97M-V_charges_e": {"V": 1.41, "H₂O, on average": 0.17, "O, on average": -0.55}, "most_positive_proton": {"on": "O", "ωB97M-V_charge_e": 0.45, "B3LYP-D4_bond_length_Å": 0.973}, "ωB97M-V_levels_eV": {"highest filled": -10.838, "lowest empty": -0.343}, "ωB97M-V_dipole_D": 14.75, "ωB97M-V_SMD_solvation_energy_kJ_per_mol": -408.0, "CCSD_T1_diagnostic": 0.0284, "B3LYP-D4_zero_point_energy_kJ_per_mol": 280.5, "symmetry_number": 2, "searched": {"relaxations by the learned potential": 264, "constitutions ranked by DFT": 20, "forms that DFT began to relax": 6}, "other_forms": [{"form": "[VO₂(H₂O)₃]⁺", "spin": "singlet", "shape": "trigonal bipyramidal", "donors": {"H₂O": 3, "O": 2}, "free_energy_above_it_with_no_outer_waters_kJ_per_mol": {"ωB97M-V": 1.6, "PBE0-D3(BJ)": -1.0, "r²SCAN-D4": 6.1, "LC-ωPBE-D3(BJ)": -2.3}}, {"form": "[VO(OH)₂(H₂O)]⁺", "spin": "singlet", "shape": "tetrahedral", "donors": {"O": 1, "H₂O": 1, "OH": 2}, "free_energy_above_it_with_no_outer_waters_kJ_per_mol": {"ωB97M-V": 14.8, "PBE0-D3(BJ)": 5.2, "r²SCAN-D4": 15.1, "LC-ωPBE-D3(BJ)": 8.6}}], "its_clusters_with_outer_waters": [{"hydrogen_bonds_given_to_the_outer_waters": 8, "hydrogen_bonds_taken_from_them": 4, "ωB97M-V_charge_on_them_e": 0.47, "B3LYP-D4_bonds_to_the_centre_Å": {"O": [1.614, 1.616], "H₂O": [2.021, 2.034, 2.223, 2.29]}, "ωB97M-V_chemical_potential_less_that_with_no_outer_waters_kJ_per_mol": -29.9}, {"hydrogen_bonds_given_to_the_outer_waters": 8, "hydrogen_bonds_taken_from_them": 4, "ωB97M-V_charge_on_them_e": 0.47, "B3LYP-D4_bonds_to_the_centre_Å": {"O": [1.613, 1.618], "H₂O": [2.015, 2.041, 2.238, 2.266]}, "ωB97M-V_chemical_potential_less_that_with_no_outer_waters_kJ_per_mol": -30.5}, {"hydrogen_bonds_given_to_the_outer_waters": 8, "hydrogen_bonds_taken_from_them": 3, "ωB97M-V_charge_on_them_e": 0.52, "B3LYP-D4_bonds_to_the_centre_Å": {"O": [1.615, 1.62], "H₂O": [2.019, 2.035, 2.179, 2.3]}, "ωB97M-V_chemical_potential_less_that_with_no_outer_waters_kJ_per_mol": -39.1}]}, {"species": "C₂H₂O₄", "spin": "singlet", "the_ligands'_movable_protons_are_on": {"carboxyl O": 2}, "most_positive_proton": {"on": "O", "ωB97M-V_charge_e": 0.444, "B3LYP-D4_bond_length_Å": 0.978}, "ωB97M-V_most_negative_donor's_charge_e": -0.55, "ωB97M-V_levels_eV": {"highest filled": -10.83, "lowest empty": 0.26}, "ωB97M-V_dipole_D": 4.28, "ωB97M-V_SMD_solvation_energy_kJ_per_mol": -45.9, "CCSD_T1_diagnostic": 0.0162, "B3LYP-D4_zero_point_energy_kJ_per_mol": 126.8, "symmetry_number": 1, "searched": {"relaxations by the learned potential": 176, "constitutions ranked by DFT": 1, "forms that DFT began to relax": 4}, "its_clusters_with_outer_waters": [{"hydrogen_bonds_given_to_the_outer_waters": 2, "hydrogen_bonds_taken_from_them": 3, "ωB97M-V_charge_on_them_e": 0.19, "ωB97M-V_chemical_potential_less_that_with_no_outer_waters_kJ_per_mol": -1.9}, {"hydrogen_bonds_given_to_the_outer_waters": 2, "hydrogen_bonds_taken_from_them": 2, "ωB97M-V_charge_on_them_e": 0.16, "ωB97M-V_chemical_potential_less_that_with_no_outer_waters_kJ_per_mol": -6.9}, {"hydrogen_bonds_given_to_the_outer_waters": 2, "hydrogen_bonds_taken_from_them": 4, "ωB97M-V_charge_on_them_e": 0.23, "ωB97M-V_chemical_potential_less_that_with_no_outer_waters_kJ_per_mol": -8.8}]}, {"species": "[VO(C₂HO₄)(OH)(H₂O)₂]⁺", "spin": "singlet", "coordination_number": 6, "shape": "distorted octahedral", "opposite_each_other": ["H₂O and O", "H₂O and carboxyl O of C₂HO₄", "OH and carboxyl O of C₂HO₄"], "bonds_to_the_centre": [{"donor": "carboxyl O of C₂HO₄", "B3LYP-D4_lengths_Å": [1.924, 2.126], "ωB97M-V_bond_orders": [0.56, 0.3]}, {"donor": "O", "B3LYP-D4_lengths_Å": [1.561], "ωB97M-V_bond_orders": [2.2]}, {"donor": "OH", "B3LYP-D4_lengths_Å": [1.749], "ωB97M-V_bond_orders": [1.15]}, {"donor": "H₂O", "B3LYP-D4_lengths_Å": [2.012, 2.284], "ωB97M-V_bond_orders": [0.4, 0.16]}], "ωB97M-V_charges_e": {"V": 1.5, "C₂HO₄": -0.37, "OH": -0.19, "H₂O, on average": 0.19, "O": -0.32}, "the_ligands'_movable_protons_are_on": {"carboxyl O": 1}, "most_positive_proton": {"on": "O", "ωB97M-V_charge_e": 0.462, "B3LYP-D4_bond_length_Å": 0.974}, "ωB97M-V_levels_eV": {"highest filled": -11.283, "lowest empty": -1.642}, "ωB97M-V_dipole_D": 14.11, "ωB97M-V_SMD_solvation_energy_kJ_per_mol": -373.6, "CCSD_T1_diagnostic": 0.028, "B3LYP-D4_zero_point_energy_kJ_per_mol": 281.0, "symmetry_number": 0.5, "searched": {"relaxations by the learned potential": 660, "constitutions ranked by DFT": 91, "forms that DFT began to relax": 17}, "other_forms": [{"form": "[VO₂(C₂H₂O₄)(H₂O)₃]⁺", "spin": "singlet", "shape": "octahedral", "donors": {"carboxyl O of C₂H₂O₄": 1, "H₂O": 3, "O": 2}, "the_ligands'_movable_protons_are_on": {"carboxyl O": 2}, "free_energy_above_it_with_no_outer_waters_kJ_per_mol": {"ωB97M-V": 5.5, "PBE0-D3(BJ)": 6.0, "r²SCAN-D4": 11.3, "LC-ωPBE-D3(BJ)": 4.8}}, {"form": "[VO(C₂HO₄)(OH)(H₂O)₃]⁺", "spin": "singlet", "shape": "octahedral", "donors": {"carboxyl O of C₂HO₄": 1, "H₂O": 3, "OH": 1, "O": 1}, "the_ligands'_movable_protons_are_on": {"carboxyl O": 1}, "free_energy_above_it_with_no_outer_waters_kJ_per_mol": {"ωB97M-V": 17.3, "PBE0-D3(BJ)": 18.7, "r²SCAN-D4": 18.0, "LC-ωPBE-D3(BJ)": 20.6}}], "B3LYP-D4_harmonic_wavenumbers_cm⁻¹": "37i 74 86 118 156 175 190 206 233 236 251 276 286 318 326 384 400 423 437 479 520 544 586 615 645 720 729 744 840 885 938 1088 1190 1278 1501 1550 1647 1701 1780 3633 3689 3705 3753 3774 3829", "B3LYP-D4_atoms_Å": "V 0.000 0.000 0.000; O -0.226 1.806 1.099; C 0.372 2.773 0.618; O 0.428 3.954 1.121; C 1.108 2.527 -0.715; O 0.949 1.286 -1.071; O 1.720 3.386 -1.307; O -0.104 -1.234 -1.236; O -1.932 0.880 -0.842; O 1.138 -0.562 0.909; O -1.447 -0.641 1.243; H -0.071 4.026 1.963; H -0.680 -1.117 -2.016; H -1.994 1.842 -0.960; H -2.317 0.491 -1.644; H -1.249 -0.726 2.193; H -2.311 -0.199 1.145", "forms_compared_with_outer_waters": {"about": "Each is from its own search, and as DFT left it. Their free energies are by ωB97M-V and the learned potential's vibrations, and are unsure by about 10 kJ/mol. ", "forms": [{"form": "[VO(C₂HO₄)(OH)(H₂O)₂]⁺", "spin": "singlet", "shape": "octahedral", "donors": {"carboxyl O of C₂HO₄": 2, "OH": 1, "H₂O": 2, "O": 1}, "the_ligands'_movable_protons_are_on": {"carboxyl O": 1}, "free_energy_kJ_per_mol": 0}, {"form": "[VO₂(C₂H₂O₄)(H₂O)₃]⁺", "spin": "singlet", "shape": "octahedral", "donors": {"carboxyl O of C₂H₂O₄": 1, "H₂O": 3, "O": 2}, "the_ligands'_movable_protons_are_on": {"carboxyl O": 2}, "free_energy_kJ_per_mol": 1}]}, "its_clusters_with_outer_waters": [{"hydrogen_bonds_given_to_the_outer_waters": 6, "hydrogen_bonds_taken_from_them": 4, "ωB97M-V_charge_on_them_e": 0.64, "B3LYP-D4_bonds_to_the_centre_Å": {"carboxyl O of C₂HO₄": [1.958, 2.077], "O": [1.587], "OH": [1.719], "H₂O": [1.997, 2.249]}, "ωB97M-V_chemical_potential_less_that_with_no_outer_waters_kJ_per_mol": -53.4}], "the_first_cluster's_B3LYP-D4_atoms_Å": "V 0.000 0.000 0.000; O -0.475 1.885 0.731; C 0.428 2.745 0.697; O 0.312 3.941 1.095; C 1.763 2.250 0.100; O 1.652 1.015 -0.277; O 2.751 2.954 0.012; O 0.400 -1.292 -1.060; O -0.673 1.057 -1.867; O 0.283 -0.609 1.437; O -1.977 -0.247 0.143; H -0.718 4.142 1.472; H 0.431 -1.274 -2.113; H -1.203 1.899 -1.740; H -1.263 0.476 -2.383; H -2.265 -1.082 0.670; H -2.407 -0.350 -0.758; O -2.167 3.237 -1.554; H -2.793 3.259 -2.313; H -2.706 2.994 -0.773; O -2.806 -0.813 -2.294; H -3.746 -0.791 -2.527; H -2.583 -1.759 -2.131; O -1.791 -3.224 -1.274; H -2.267 -3.138 -0.420; H -0.950 -2.759 -1.106; O -1.977 4.349 1.875; H -2.523 3.576 1.564; H -2.021 4.341 2.845; O -3.358 2.274 0.816; H -4.301 2.102 0.958; H -2.924 1.399 0.756; O -2.698 -2.430 1.268; H -3.561 -2.405 1.750; H -2.006 -2.711 1.916; O -3.824 3.254 -3.779; H -4.494 2.552 -3.750; H -4.336 4.072 -3.879; O -0.566 -2.947 2.897; H -0.069 -3.748 2.669; H -0.057 -2.215 2.500; O -1.131 -3.547 -3.999; H -1.864 -3.393 -4.615; H -1.548 -3.599 -3.115; O -5.104 -2.353 2.574; H -5.859 -2.413 1.967; H -5.240 -1.518 3.049; O 1.530 1.313 3.345; H 1.072 0.659 2.789; H 0.837 1.946 3.586; O 0.486 -1.413 -3.565; H 0.113 -0.622 -3.984; H -0.125 -2.162 -3.806"}], "notes_on_the_results": {"doubts": ["[VO(C₂HO₄)(OH)(H₂O)₂]⁺: Other clusters with outer waters were dropped as DFT relaxed them (in 2 attempts, a hydroxide or hydronium ion split off), so any that lasted may be untypical."]}, "run_times": ["a search by a learned potential (OrbMol-v2, with a cheap continuum), with single points by B3LYP-D4 in C-PCM water in PySCF, 3 runs (3 to 15 atoms): 18 to 154 s each on 8 vCPUs (AMD EPYC).", "relaxation of the likeliest forms by B3LYP-D4 in C-PCM water, in PySCF, 4 runs (15 to 23 atoms): 231 to 711 s each on 8 vCPUs (AMD EPYC, Intel Xeon).", "a search by a learned potential (OrbMol-v2, with a cheap continuum), with single points and forces by B3LYP-D4 in C-PCM water in PySCF (18 atoms): 190 s on 8 vCPUs (AMD EPYC).", "relaxation of the likeliest forms by B3LYP-D4 in C-PCM water, in PySCF, 2 runs (3 to 8 atoms): 17 to 76 s each on 4 vCPUs (AMD EPYC).", "vibrations by B3LYP-D4 in C-PCM water, in PySCF, 4 runs (3 to 12 atoms): 5 to 285 s each on 4 vCPUs (AMD EPYC).", "def2-TZVPD single points in PySCF, in four functionals in SMD water, and in ωB97M-V also in C-PCM and a vacuum, 18 runs (3 to 20 atoms): 11 to 1,594 s each on 4 vCPUs (AMD EPYC, Intel Xeon).", "vibrations by B3LYP-D4 in C-PCM water, in PySCF, 4 runs (15 to 20 atoms): 190 to 542 s each on 16 vCPUs (AMD EPYC, Intel Xeon).", "a search for forms with more bound waters by a learned potential (OrbMol-v2, with a cheap continuum), with single points by B3LYP-D4 in C-PCM water in PySCF, 2 runs (18 to 23 atoms): 81 to 87 s each on 8 vCPUs (AMD EPYC, Intel Xeon).", "a search of outer waters by a learned potential (OrbMol-v2, with a cheap continuum), 8 runs (44 to 56 atoms): 616 to 1,303 s each on 32 vCPUs (AMD EPYC, Intel Xeon).", "relaxation with outer waters by B3LYP-D4 in C-PCM water, in PySCF, 13 runs (44 to 56 atoms): 292 to 2,876 s each on 16 vCPUs (AMD EPYC, Intel Xeon).", "a search of outer waters by a learned potential (OrbMol-v2, with a cheap continuum), with a closed-shell stand-in for the centre, 5 runs (51 to 56 atoms): 769 to 1,887 s each on 32 vCPUs (AMD EPYC, Intel Xeon).", "vibrations with outer waters by B3LYP-D4 in C-PCM water, in PySCF, 11 runs (44 to 53 atoms): 1,257 to 2,692 s each on 32 vCPUs (AMD EPYC, Intel Xeon).", "def2-TZVPD single points in PySCF, in three functionals in SMD water, 6 runs (44 to 51 atoms): 649 to 1,316 s each on 16 vCPUs (AMD EPYC, Intel Xeon).", "a search by a learned potential (OrbMol-v2, with a cheap continuum), with single points by B3LYP-D4 in C-PCM water in PySCF (20 atoms): 401 s on 16 vCPUs (AMD EPYC).", "a search by a learned potential (OrbMol-v2, with a cheap continuum), with single points and forces by B3LYP-D4 in C-PCM water in PySCF, 2 runs (20 to 23 atoms): 479 to 522 s each on 16 vCPUs (AMD EPYC, Intel Xeon).", "def2-TZVPD single points in PySCF, in three functionals in SMD water, 2 runs (53 to 56 atoms): 1,195 to 1,200 s each on 32 vCPUs (AMD EPYC)."]}